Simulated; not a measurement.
{"formula": "RbCoOs2O8", "space_group": "C2/m", "property": "Bader charges", "method": {"name": "r²SCAN+U (U = 2.3 eV on Co), with Bader's analysis of the density", "program": "our DFT code", "known_error": "In our tests on over 100 crystals, our DFT code's and VASP's mean charges of an element differed by 0.01 e in the median, and by about 0.3 e at most, in perchlorates, where our DFT code's match a calculation with all the electrons."}, "notes": ["Sites are numbered by element in the order of the structure's list, and are given only where an element's atoms differ by 0.05 e or more.", "A Bader charge is not an oxidation state: in a salt it's usually smaller, and in an alloy it also counts how the atoms share the space.", "Our own script averages the atoms' charges, and gives any maximum of the density on a bond between two like atoms of a non-metal or metalloid to those atoms.", "Electrons between the atoms, as in an electride, count as an atom's unless the density has a maximum there.", "The values leave out spin–orbit coupling.", "The remaining notes are on the crystal's structure and ground state.", "The magnetic orders were compared without spin–orbit coupling, which is strong on Os, and can change which is lowest.", "r²SCAN+U can choose the wrong magnetic order, or give one to a crystal that really has none."], "caution": "The crystal's structure or ground state is in some doubt; see the notes after the results.", "values": {"mean_charges_e": {"Rb": 0.91, "Co": 1.5, "Os": 2.48, "O": -0.92}, "charges_of_unlike_sites_e": {"O1": -0.9, "O2": -0.88, "O3": -0.95}, "mean_basin_volumes_Å3": {"Rb": 26.0, "Co": 8.8, "Os": 13.9, "O": 16.3}}, "structure": {"cell": {"a": 8.315, "b": 5.865, "c": 8.195, "beta": 96.24}, "sites": [["Rb", "2a", 0, 0, 0], ["Co", "2c", 0, 0, 0.5], ["Os", "4i", 0.3904, 0, 0.7028], ["O", "4i", 0.2433, 0, 0.5303], ["O", "4i", 0.3251, 0, 0.898], ["O", "8j", -0.0008, 0.2439, 0.3159]], "relaxed_in": "r²SCAN+U (U = 2.3 eV on Co)", "starting_structure": "a calculated one from the Alexandria database"}, "ground_state": {"method": "r²SCAN+U", "program": "our DFT code", "energy_above_hull_meV_per_atom": 116, "magnetic_order": "antiferromagnetic"}, "notes_on_the_results": {"notes": ["The basins leave out 3% of the cell, where the density is under 0.001 electrons per bohr³.", "The remaining notes are on the crystal's structure and ground state.", "The crystal comes out as a metal with its U, which suits insulators: a U favours moments, and an order of charges or orbitals that would open a gap can be missed."]}, "run_times": {"this_property": ["Our DFT code, r²SCAN+U single point with Bader charges (24 atoms, 240 k-points, spin-polarised): 2.1 min on 16 vCPUs (Intel Xeon)."]}}